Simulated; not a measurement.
{"formula": "RhPdZnSn", "space_group": "I-4m2", "property": "electric field gradients and quadrupole couplings", "method": {"name": "r²SCAN", "program": "our DFT code", "known_error": "In our tests on 74 crystals, 83 quadrupole couplings of various elements lay typically 10% from the measured ones, and within 25% four times in five, though small ones can be far off."}, "notes": ["The gradients are for atoms at rest. Vzz is the tensor's principal value of largest size. A coupling is the size of eQVzz/h, for the isotope's tabulated quadrupole moment Q (Stone, IAEA, INDC(NDS)-0833, 2021).", "Spin–orbit coupling is left out, which can move the gradients at and beside Sn. In our tests it moved some heavy elements' by next to nothing, and Bi's in Bi₂Se₃ by over half.", "The gradient at Pd is what is left of large parts that cancel. In our repeats of gradients over 0.3 × 10²¹ V/m² that passed our other checks, our DFT code's and VASP's sizes differed by over a quarter at 3 of 36 sites of Pd and 12 of 55 of Pt."], "caution": "Some of these results are doubtful; see the notes after them.", "values": {"sites": {"Rh": {"Vzz_1e21_V_per_m2": 3.37, "asymmetry": 0.0}, "Pd": {"Vzz_1e21_V_per_m2": 4.87, "asymmetry": 0.0, "isotope": "105Pd", "quadrupole_coupling_size_MHz": 77.7, "highest_NQR_line_MHz": 23.3}, "Zn": {"Vzz_1e21_V_per_m2": -1.97, "asymmetry": 0.0, "Vzz_axis": "along c", "isotope": "67Zn", "quadrupole_coupling_size_MHz": 5.82, "highest_NQR_line_MHz": 1.75}, "Sn": {"Vzz_1e21_V_per_m2": -6.44, "asymmetry": 0.0}}}, "structure": {"cell": {"a": 4.184, "c": 7.045}, "sites": [["Rh", "2a", 0, 0, 0], ["Pd", "2b", 0, 0, 0.5], ["Zn", "2c", 0, 0.5, 0.25], ["Sn", "2d", 0, 0.5, 0.75]], "relaxed_in": "r²SCAN", "starting_structure": "a calculated one from the Alexandria database"}, "ground_state": {"method": "r²SCAN", "program": "our DFT code", "energy_above_hull_meV_per_atom": 80, "magnetic_order": "none"}, "notes_on_the_results": {"notes": ["At Rh, Pd and Sn, a coarser mesh of k-points may change the gradient by up to a quarter, or by 0.04 × 10²¹ V/m² where it is small."]}, "run_times": {"this_property": ["Our DFT code, r²SCAN single point with electric field gradients (4 atoms, 16,384 k-points): 27 s on 16 vCPUs (AMD EPYC).", "Our DFT code, r²SCAN single point with electric field gradients (4 atoms, 6,400 k-points): 34 s on 4 vCPUs (AMD EPYC).", "Together these used 9.5 vCPU-minutes."]}}